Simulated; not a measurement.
{"formula": "Cs2RbGa9", "space_group": "I-4m2", "property": "Bader charges", "method": {"name": "r²SCAN, with Bader's analysis of the density", "program": "our DFT code", "known_error": "In our tests on over 100 crystals, our DFT code's and VASP's mean charges of an element differed by 0.01 e in the median, and by about 0.3 e at most, in perchlorates, where our DFT code's match a calculation with all the electrons."}, "notes": ["Sites are numbered by element in the order of the structure's list, and are given only where an element's atoms differ by 0.05 e or more.", "A Bader charge is not an oxidation state: in a salt it's usually smaller, and in an alloy it also counts how the atoms share the space.", "Our own script averages the atoms' charges, and gives any maximum of the density on a bond between two like atoms of a non-metal or metalloid to those atoms."], "caution": "The crystal's structure or ground state is in some doubt; see the notes after the results.", "values": {"mean_charges_e": {"Cs": 0.67, "Rb": 0.73, "Ga": -0.23}, "charges_of_unlike_sites_e": {"Ga1": -0.12, "Ga2": -0.27, "Ga3": -0.22}, "mean_basin_volumes_Å3": {"Cs": 33.7, "Rb": 26.5, "Ga": 23.6}}, "structure": {"cell": {"a": 6.38, "c": 15.066}, "sites": [["Cs", "4e", 0, 0, 0.1231], ["Rb", "2c", 0, 0.5, 0.25], ["Ga", "2d", 0, 0.5, 0.75], ["Ga", "8i", 0.192, 0, 0.3599], ["Ga", "8i", 0.2914, 0, 0.5256]], "relaxed_in": "r²SCAN", "starting_structure": "a calculated one from the Open Quantum Materials Database"}, "ground_state": {"method": "r²SCAN", "program": "our DFT code", "energy_above_hull_meV_per_atom": 0, "magnetic_order": "none"}, "notes_on_the_results": {"notes": ["The remaining notes are on the crystal's structure and ground state.", "In r²SCAN, a gap as narrow as this crystal's is often half the real one, or less."]}, "run_times": {"this_property": ["Our DFT code, r²SCAN single point with Bader charges (12 atoms, 147 k-points): 46 s on 4 vCPUs (Intel Xeon)."]}}